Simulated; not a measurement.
{"formula": "Cs2AgBiCl6", "space_group": "Fm-3m", "property": "the gap's shift by zero-point motion and by warming, and its slope", "method": {"name": "the gap with temperature, starting from the crystal as relaxed in r²SCAN+rVV10", "program": "VASP 6.6.1; our DFT code; the learned potential PET-OMAD; the learned potential PET-MAD; the learned potential PET-OMat", "settings": {"functional": "r2SCAN"}, "run_in": "r²SCAN", "in_general": "Second-order perturbation theory (Allen, Heine and Cardona, non-adiabatic) shifts the ground state's band edges by PBEsol's or r²SCAN's harmonic phonons, corrected for long polar waves. Thermal expansion comes from a learned potential, which relaxes the crystal itself, and its effect from the ground state's method. Anharmonicity, spin–orbit coupling and excitons are omitted. PBE's zero-point shifts mostly lie within 25% of measured ones (Miglio and others, 2020), and slopes are usually too gentle. A run that names no functional takes r²SCAN where the tool allows that for the crystal, and otherwise PBEsol. In our tests on 15 crystals, r²SCAN's zero-point shifts were 40% over measured ones at the median. PBEsol's shifts are ABINIT's or Quantum ESPRESSO 7.5's, with our own pseudopotentials. r²SCAN's are VASP's, from displaced supercells. Our scripts join the sums and work out α, the expansion, supercells' force constants and, outside ABINIT, the longest waves."}, "caution": "Some of these results are doubtful; see the notes after them.", "values": {"zero-point_shift_of_the_gap_with_r²SCAN's_phonons_in_meV": null, "shift_of_the_gap_at_300_K_from_the_static_crystal's_with_r²SCAN's_phonons_in_meV": null, "change_of_the_gap_with_temperature_near_300_K_with_r²SCAN's_phonons_in_meV/K": null, "change_of_the_gap_with_temperature_near_300_K_at_a_fixed_lattice_with_r²SCAN's_phonons_in_meV/K": null, "zero-point_shift_of_the_gap_at_a_fixed_lattice_with_r²SCAN's_phonons_in_meV": null, "shift_of_the_gap_at_300_K_at_a_fixed_lattice_with_r²SCAN's_phonons_in_meV": null, "band_gap_at_300_K_with_r²SCAN's_phonons_in_eV": null, "Fröhlich_coupling_α_of_the_more_strongly_coupled_carrier_with_r²SCAN's_phonons": null}, "structure": {"cell": {"a": 10.719}, "sites": [["Cs", "8c", 0.25, 0.25, 0.25], ["Ag", "4a", 0, 0, 0], ["Bi", "4b", 0.5, 0.5, 0.5], ["Cl", "24e", 0.2486, 0, 0]], "relaxed_in": "r²SCAN+rVV10", "starting_structure": "a measured one from the Crystallography Open Database"}, "notes_on_the_results": {"notes": ["The gap with temperature, by the non-adiabatic theory of Allen, Heine and Cardona in VASP, with r²SCAN's electrons and harmonic phonons in the ground state's own cell: not settled. The phonons were calculated in one supercell, of 40 atoms and with one wave vector for its electrons, and interpolated to a mesh of 12×12×12, with a correction for longer polar waves. Halving that mesh moves the shifts at 0 and 300 K by 48 and 8 meV, and the slope by 0.20 meV/K, which is too much to trust them. What was calculated follows, but may be far off, and counts as no value. Between the ground state's band edges this calculation has a gap of 2.12 eV.", "At a fixed lattice, zero-point motion moves the valence edge (at X) by +47 meV and the conduction edge (at L) by −69, and so the gap by −116. At 300 K these are −109, −108 and +1 meV.", "For comparison, the long-range field of polar phonons alone would bind a hole by 61 meV (α = 2.9, with ⟨√m⟩² = 0.48 electron masses), and an electron by 55 meV (α = 2.6, with ⟨√m⟩² = 0.38 electron masses). That is Fröhlich's αħω, with ε∞ = 3.9, ε₀ = 10.0 and a mean polar phonon of 21 meV. The Born charges and ε∞ are by perturbation theory in our DFT code, with r²SCAN.", "The phonons' mean energy is 13 meV. The atoms' root mean square displacements along one axis at 0 and 300 K are, in pm: Cl 7.6 and 22.0; Ag 4.7 and 13.0; Cs 5.6 and 18.8; Bi 3.5 and 10.8.", "The crystal distorts, or has imaginary modes at rest or under a slight strain, in the learned potential PET-OMAD, which relaxes the structure in place of DFT. The thermal expansion is by the quasi-harmonic approximation to first order, in the learned potential PET-MAD, on a structure that the potential relaxed and DFT didn't. Put on the ground state's own cell, it changes the volume by +0.61% at 0 K and +2.76% at 300 K. In r²SCAN+rVV10 that moves the gap by +12 and +53 meV, with a slope of +0.158 meV/K near 300 K. Such potentials' expansions are typically 10 to 20% off measurement. A check by a second learned potential gave no usable result.", "In all, the gap lies −104 meV from the static crystal's at 0 K, and +54 meV at 300 K. Near 300 K it changes by +0.453 meV/K: +0.295 by vibrations and +0.158 by expansion. With r²SCAN+rVV10's static gap of 2.13 eV, that leaves 2.18 eV at 300 K. None of these shifts is settled.", "The phonons were calculated in one supercell, of 40 atoms and with one wave vector for its electrons, and interpolated to a mesh of 12×12×12, with a correction for longer polar waves. Halving that mesh moves the shifts at 0 and 300 K by 48 and 8 meV, and the slope by 0.20 meV/K, which is too much to trust them. The sum's broadening, of 20 meV, makes the polar phonons' part of the slope a tenth or two too steep. Cl and Cs move so far that anharmonicity, which is left out, probably matters at 300 K. Spin–orbit coupling is left out, which with Bi can change an edge and its shift."], "on_the_method": {"caveats": ["Its expansion is a learned potential's. Such potentials' expansions are typically 10 to 20% off measurement."]}}, "run_times": {"this_calculation": ["Our DFT code, r²SCAN single point (10 atoms, 3×3×3 k-mesh): 8 s on 4 vCPUs (AMD EPYC).", "Our DFT code, r²SCAN DFPT permittivity and Born charges with their ground state (10 atoms, 3×3×3 k-mesh, 4×4×4 k-mesh for the field's response in a reduced basis): 2.9 min on 4 vCPUs (Intel Xeon).", "The learned potential PET-OMAD, relaxation, and quasi-harmonic phonons in supercells (10-atom unit cell): 36 s on 4 vCPUs (AMD EPYC).", "The learned potential PET-MAD, relaxation, and quasi-harmonic phonons in supercells (10-atom unit cell): 38 s on 4 vCPUs (AMD EPYC).", "Our DFT code, r²SCAN+rVV10 single point, 4 runs (10 atoms, 5×5×5 k-mesh): 12 to 23 s each on 4 vCPUs, summing to 77 s.", "Our DFT code, r²SCAN+rVV10 single point with band energies, 4 runs (10 atoms, 3×3×3 k-mesh, bands at 11 k-points): 10 to 24 s each on 4 vCPUs, summing to 67 s.", "The learned potential PET-OMat, relaxation, and quasi-harmonic phonons in supercells (10-atom unit cell): 36 s on 4 vCPUs (AMD EPYC)."]}}